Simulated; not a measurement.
{"formula": "SrCa(O2)2", "space_group": "C2/m", "property": "surface energy and band edges", "of": {"face": "(0 0 1)", "terminations": ["O, with Sr at 0.49 Å beneath it as cut", "O, with Ca at 0.27 Å beneath it as cut"]}, "method": {"name": "r²SCAN on a slab, with HSE06 for the band edges that are marked so", "program": "dft", "known_error": "In our tests on ten faces, ionisation energies were on average 0.4 eV off in HSE06 and 0.8 in r²SCAN, and up to 1.1 and 1.7 too low (MgO), and seven faces' affinities 0.3 and 0.4 eV off on average, and up to 0.9 and 1.2; the surface energy is untested."}, "notes": ["The band edges are the crystal's own, and leave out the face's states in the gap, which either side may hold.", "The cut breaks 6.8 Ca–O (2.34 Å) and 6.8 Sr–O (2.59 Å) bonds per nm², for the two new faces together.", "The slab's two sides differ, so its energy and stress are their means, and any pair of numbers is in the order of the terminations.", "The slab is bare and stoichiometric. A learned potential (PET-OMat) chose its cut and starting positions, from which r²SCAN relaxed it, with its middle held. A reconstruction may have been missed.", "The remaining notes are on the crystal's structure and ground state.", "The gap in r²SCAN is typically 20 to 30% too narrow, by our tests."], "values": {"mean_surface_energy_J_per_m2": 0.61, "ionisation_energy_eV": [4.34, 4.24], "electron_affinity_eV": [1.41, 1.32], "ionisation_energy_hse06_eV": [5.12, 5.02], "electron_affinity_hse06_eV": [0.71, 0.62], "filled_surface_states_above_valence_top_eV": 0.31, "mean_tensile_surface_stress_averaged_over_directions_N_per_m": 1.8, "outer_atoms_move_out_from_slab_middle_A": [{"O": 0.06}, {"O": 0.04}]}, "structure": {"cell": {"a": 6.164, "b": 4.777, "c": 5.591, "beta": 92.58}, "sites": [["Sr", "2a", 0, 0, 0], ["Ca", "2d", 0, 0.5, 0.5], ["O", "4i", 0.1102, 0, 0.452], ["O", "4i", 0.4127, 0, 0.0882]], "relaxed_in": "r²SCAN", "starting_structure": "a calculated one from the Open Quantum Materials Database", "slab": {"atoms": 24, "thickness_A": 22.3, "surface_cell": {"a": 3.9, "b": 3.9, "gamma": 75.5}}}, "ground_state": {"method": "r²SCAN", "program": "dft", "energy_above_hull_meV_per_atom": 37, "magnetic_order": "none"}, "notes_on_the_results": {"notes": ["The remaining notes are on the crystal's structure and ground state.", "Another structure of this formula, one from OQMD in space group C2, lies 19 meV per atom below the crystal."]}, "run_times": {"this_property": ["The learned potential PET-OMat, first guess at the structure, which DFT may not use (6 atoms): 7 s on 4 vCPUs (Intel Xeon).", "The learned potential PET-OMat, screening and relaxations of candidate slabs, 3 runs (at most 128 atoms): from 46 s (1 face) to 6.3 min (14 faces) on 16 vCPUs (AMD EPYC), summing to 8.8 min.", "r²SCAN relaxation in a fixed cell, 6 runs (cell with vacuum): from 14 s (30 atoms, 12 k-points, 5 steps) to 32 s (42 atoms, 16 k-points, 5 steps) on 16 vCPUs (AMD EPYC), summing to 1.9 min.", "r²SCAN single point, 11 runs: from 6 s (6 atoms, 180 k-points) to 50 s (30 atoms, 15 k-points, cell with vacuum) on 4 vCPUs (AMD EPYC), summing to 4.2 min.", "r²SCAN single point, 3 runs (42 atoms, cell with vacuum): from 17 s (20 k-points) to 25 s (15 k-points) on 16 vCPUs (AMD EPYC), summing to 64 s.", "r²SCAN single point with band energies, 3 runs (cell with vacuum): from 24 s (24 atoms, 36 k-points, bands at 34 k-points) to 64 s (42 atoms, 15 k-points, bands at 26 k-points) on 16 vCPUs (AMD EPYC), summing to 2.0 min.", "r²SCAN single point with band energies (6 atoms, 108 k-points, bands at 1 k-point): 4 s on 4 vCPUs (AMD EPYC).", "HSE06 single point with band energies (6 atoms, 108 k-points, bands at 3 k-points): 8 s on 16 vCPUs (AMD EPYC).", "HSE06 single point, 3 runs (cell with vacuum): from 16 s (18 atoms, 16 k-points) to 34 s (30 atoms, 9 k-points) on 16 vCPUs (AMD EPYC), summing to 75 s.", "Together these used 4.3 vCPU-hours.", "These runs were for 3 cuts of its faces together."]}}